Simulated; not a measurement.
{"formula": "C4H8Cl2NpO3", "space_group": "C2/c", "property": "surface energy and band edges", "of": {"face": "(0 0 1)", "termination": "HCl, with H at 0.32 Å beneath it as cut"}, "method": {"name": "r²SCAN+rVV10 on a slab, with HSE06 for the band edges that are marked so", "program": "dft", "known_error": "Magnets with a gap are untested, and on ten faces of other crystals ionisation energies were on average 0.8 eV too low in r²SCAN and 0.4 eV off in HSE06, and up to 1.7 and 1.1 too low."}, "notes": ["The slab was started in the crystal's magnetic order, and no other was tried at the face.", "Its f electrons can settle in other orbitals than the crystal's, which isn't checked directly. In our tests that moved a metal's surface energy by about 0.1 J/m², and made an oxide's far too high.", "The band edges are the crystal's own, and leave out the face's states in the gap.", "Layers, chains or molecules can stay where the learned potential left them, with forces under the limit, so the outer atoms' moves are unsure.", "The moments are sizes, for each element's outermost atoms, however deep those lie. Each is within a sphere whose radius is about 0.4 of its atom's shortest bond, so a change in that bond at the face changes the value by that alone.", "The cut breaks 3.8 Np–Cl (2.83 Å) bonds per nm², for the two new faces together.", "The slab's atoms weren't shaken in DFT, so any distortion that orders the orbitals at the face may have been missed. In our tests with a U on six faces whose ions have a choice of orbitals, shaking lowered two surface energies, by 12 and 23%.", "The slab is bare and stoichiometric. A learned potential (PET-OMat) chose its cut and starting positions, from which r²SCAN+rVV10 relaxed it, with its middle held. A reconstruction may have been missed.", "The remaining notes are on the crystal's structure and ground state.", "A partly filled 5f shell has several states in r²SCAN, and a calculation can end in one that is up to 0.1 eV per atom above the lowest, with another gap and another ranking of the magnetic orders.", "The ground state's moments on neptunium are the spins alone, without the orbital moments that spin–orbit coupling brings. The real moments on neptunium, and their order, may be quite different, or they may vanish.", "r²SCAN puts the filled 5f levels of neptunium too high and the empty ones too low, so the real gap may be much wider than r²SCAN's.", "With spin–orbit coupling a gap in r²SCAN+rVV10 is usually too narrow, so it needn't be nearer the real one than the gap without.", "r²SCAN+rVV10 can choose the wrong magnetic order, or give one to a crystal that really has none."], "caution": "Some of these results are doubtful; see the notes after them.", "values": {"surface_energy_J_per_m2": 0.22, "ionisation_energy_eV": 7.35, "electron_affinity_eV": 6.18, "ionisation_energy_hse06_eV": 8.49, "electron_affinity_hse06_eV": 5.45, "gap_at_face_eV": 0.79, "filled_surface_states_above_valence_top_eV": 0.38, "tensile_surface_stress_averaged_over_directions_N_per_m": 0.1, "outer_atoms_move_out_from_slab_middle_A": {"H": 0.28, "Cl": 0.36}, "moment_within_spheres_of_topmost_atoms_μB": {"Np": 0.79}, "their_moment_within_spheres_in_the_crystal_μB": {"Np": 0.79}}, "structure": {"cell": {"a": 10.532, "b": 9.938, "c": 8.681, "beta": 110.82}, "sites": [["Np", "4e", 0, 0.0586, 0.25], ["H", "8f", 0.0752, 0.4676, 0.9368], ["H", "8f", 0.1358, 0.4033, 0.786], ["H", "8f", 0.1582, 0.3712, 0.1881], ["H", "8f", 0.1972, 0.3375, 0.4016], ["C", "8f", 0.0731, 0.4812, 0.8112], ["C", "8f", 0.1217, 0.379, 0.2909], ["O", "4e", 0, 0.2946, 0.25], ["O", "8f", 0.1772, 0.0614, 0.3275], ["Cl", "8f", 0, 0.158, 0.5549]], "relaxed_in": "r²SCAN+rVV10", "starting_structure": "a measured one from the Crystallography Open Database", "slab": {"atoms": 108, "thickness_A": 24.3, "surface_cell": {"a": 7.24, "b": 7.24, "gamma": 93.3}}}, "ground_state": {"method": "r²SCAN+rVV10", "program": "dft", "energy_above_hull_meV_per_atom": 171, "magnetic_order": "antiferromagnetic", "kind_of_order_is_decided_in_this_method": false}, "notes_on_the_results": {"notes": ["Relaxing moves Cl atoms by up to 1.1 Å, so the values are of a face that has rearranged, and may no longer end as it was cut.", "The values leave out spin–orbit coupling, which takes the crystal's gap from 1.17 to 0.86 eV, and can move both band edges.", "The remaining notes are on the crystal's structure and ground state.", "Its volume ends 6% smaller than in the measured structure from which it began. The calculation leaves out thermal and zero-point expansion.", "The magnetic order is undecided, since the lowest states are too close to rank with confidence.", "The gap depends on the order: in r²SCAN+rVV10 and on the same k-points, another state, with a net moment of 1.0 μB per formula unit, has a gap that is 0.15 eV narrower."]}, "run_times": {"this_property": ["The learned potential PET-OMat, first guess at the structure, which DFT may not use (36 atoms): 11 s on 4 vCPUs (Intel Xeon).", "The learned potential PET-OMat, screening and relaxations of candidate slabs, 4 runs: from 3.0 min (at most 96 atoms, 1 face) to 17 min (at most 200 atoms, 10 faces) on 16 vCPUs (AMD EPYC), summing to 31 min.", "r²SCAN+rVV10 relaxation in a fixed cell, 6 runs (spin-polarised, cell with vacuum): from 15 min (108 atoms, 6 k-points, 5 steps) to 1.8 h (108 atoms, 12 k-points, 7 steps) on 16 vCPUs (Intel Xeon), summing to 5.0 h.", "r²SCAN+rVV10 single point, 12 runs (spin-polarised): from 82 s (36 atoms, 80 k-points) to 43 min (72 atoms, 16 k-points, cell with vacuum) on 16 vCPUs (Intel Xeon), summing to 2.9 h.", "r²SCAN+rVV10 single point with band energies, 4 runs (spin-polarised): from 67 s (36 atoms, 18 k-points, bands at 1 k-point) to 36 min (108 atoms, 16 k-points, bands at 20 k-points, cell with vacuum) on 16 vCPUs (Intel Xeon), summing to 86 min.", "HSE06 single point with band energies, 2 runs (36 atoms, 18 k-points, bands at 5 k-points, spin-polarised): 6.2 to 7.2 min each on 16 vCPUs (Intel Xeon).", "PBEsol+U single point, 2 runs (36 atoms, 9 k-points, spin-polarised): 20 to 29 s each on 4 vCPUs (AMD EPYC).", "PBEsol+U search for the lowest filling of the orbitals (36 atoms, 9 k-points, spin-polarised, light settings): 70 s on 4 vCPUs (AMD EPYC).", "HSE06 single point, 3 runs (72 atoms, spin-polarised, cell with vacuum): from 61 min (4 k-points) to 88 min (9 k-points) on 16 vCPUs (Intel Xeon), summing to 3.9 h.", "Together these used 224 vCPU-hours.", "These runs were for 3 cuts of its faces together."]}}